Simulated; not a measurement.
{"formula": "Be4Si2O7(OH)2", "space_group": "Cmc2_1", "property": "Raman spectrum", "method": {"name": "harmonic modes at Γ, from force constants, Born charges and Raman tensors by perturbation theory in r²SCAN, with Placzek's formula for a powder's areas at 532 nm and 300 K, off resonance", "program": "The DFT code, with our own scripts for the modes, their symmetries and their areas", "known_error": "In our tests on 40 insulators, half of 110 measured Raman lines were met within 1.4%, and nine in ten within 7%; the line of largest area was the one that is measured strongest in 8 of 10 crystals (whose spectra we took from memory), and no efficiency was set against a measured one."}, "notes": ["Strongest means of largest area. Widths aren't calculated, and a narrow line may stand taller.", "Only a few kinds of bond are examined in naming a mode's motion, so it may also stretch others.", "Polar modes are given at their transverse frequencies, with only the Raman area that is scattered within about 15 cm⁻¹ of those. Their longitudinal and oblique waves scatter at other frequencies, and are left out of the lines, the total and the shares.", "Stability away from Γ wasn't calculated.", "The remaining notes are on the crystal's structure and ground state.", "The gap in r²SCAN is typically 20 to 30% too narrow, by our tests."], "caution": "Some of these results are doubtful; see the notes after them.", "structure": {"cell": {"a": 8.703, "b": 15.224, "c": 4.564}, "sites": [["Be", "8b", 0.1723, 0.0528, 0], ["Be", "8b", 0.1737, 0.2797, 0.4949], ["H", "4a", 0, 0.1336, 0.7932], ["H", "4a", 0, 0.1997, 0.2804], ["Si", "8b", 0.1749, 0.3859, 0.9966], ["O", "4a", 0, 0.089, 0.9438], ["O", "4a", 0, 0.2439, 0.433], ["O", "4a", 0, 0.4159, 0.9345], ["O", "8b", 0.2065, 0.2905, 0.8448], ["O", "8b", 0.2085, 0.0429, 0.3499], ["O", "8b", 0.2098, 0.3757, 0.345]], "relaxed_in": "r²SCAN", "starting_structure": "a measured one from the Crystallography Open Database"}, "values": {"lines_allowed_by_symmetry": 99, "strongest_line_cm-1": 3686, "strongest_line_percent_of_area": 20, "strongest_line_efficiency_1e-9_per_cm_per_sr": 18, "total_efficiency_1e-9_per_cm_per_sr": 91, "lines": [{"frequency_cm-1": 178, "symmetry": "A2", "area_percent_of_strongest": "<1", "kinetic_energy_and_motion": "O 62%, Si 28%"}, {"frequency_cm-1": 184, "symmetry": "B2", "area_percent_of_strongest": "<1", "kinetic_energy_and_motion": "O 86%; shifts OH groups"}, {"frequency_cm-1": 184, "symmetry": "B1", "area_percent_of_strongest": 1, "kinetic_energy_and_motion": "O 62%, Si 24%"}, {"frequency_cm-1": 185, "symmetry": "A1", "area_percent_of_strongest": 25, "kinetic_energy_and_motion": "O 90%; shifts OH groups"}, {"frequency_cm-1": 196, "symmetry": "B2", "area_percent_of_strongest": 1, "kinetic_energy_and_motion": "O 82%; shifts OH groups"}, {"frequency_cm-1": 196, "symmetry": "A2", "area_percent_of_strongest": "<1", "kinetic_energy_and_motion": "O 60%, Si 33%"}, {"frequency_cm-1": 197, "symmetry": "A1", "area_percent_of_strongest": 4, "kinetic_energy_and_motion": "O 90%; shifts OH groups"}, {"frequency_cm-1": 208, "symmetry": "A1", "area_percent_of_strongest": 72, "kinetic_energy_and_motion": "O 88%"}, {"frequency_cm-1": 213, "symmetry": "B2", "area_percent_of_strongest": 2, "kinetic_energy_and_motion": "O 86%"}, {"frequency_cm-1": 220, "symmetry": "B2", "area_percent_of_strongest": 1, "kinetic_energy_and_motion": "O 89%"}, {"frequency_cm-1": 223, "symmetry": "B1", "area_percent_of_strongest": "<1", "kinetic_energy_and_motion": "O 71%, Si 16%"}, {"frequency_cm-1": 233, "symmetry": "A1", "area_percent_of_strongest": 36, "kinetic_energy_and_motion": "O 92%"}, {"frequency_cm-1": 233, "symmetry": "A2", "area_percent_of_strongest": "<1", "kinetic_energy_and_motion": "O 57%, Si 25%, Be 17%"}, {"frequency_cm-1": 243, "symmetry": "A1", "area_percent_of_strongest": 12, "kinetic_energy_and_motion": "O 74%"}, {"frequency_cm-1": 247, "symmetry": "B1", "area_percent_of_strongest": "<1", "kinetic_energy_and_motion": "O 52%, Be 25%, Si 22%"}, {"frequency_cm-1": 283, "symmetry": "A2", "area_percent_of_strongest": "<1", "kinetic_energy_and_motion": "O 79%, Be 16%"}, {"frequency_cm-1": 301, "symmetry": "A1", "area_percent_of_strongest": 4, "kinetic_energy_and_motion": "O 79%"}, {"frequency_cm-1": 304, "symmetry": "B2", "area_percent_of_strongest": "<1", "kinetic_energy_and_motion": "O 82%"}, {"frequency_cm-1": 312, "symmetry": "B2", "area_percent_of_strongest": "<1", "kinetic_energy_and_motion": "O 81%"}, {"frequency_cm-1": 334, "symmetry": "A1", "area_percent_of_strongest": 2, "kinetic_energy_and_motion": "O 83%"}, {"frequency_cm-1": 340, "symmetry": "B2", "area_percent_of_strongest": "<1", "kinetic_energy_and_motion": "O 90%"}, {"frequency_cm-1": 354, "symmetry": "B1", "area_percent_of_strongest": 3, "kinetic_energy_and_motion": "O 77%, Si 16%"}, {"frequency_cm-1": 362, "symmetry": "B2", "area_percent_of_strongest": 2, "kinetic_energy_and_motion": "O 89%"}, {"frequency_cm-1": 363, "symmetry": "A1", "area_percent_of_strongest": 3, "kinetic_energy_and_motion": "O 82%"}, {"frequency_cm-1": 367, "symmetry": "A2", "area_percent_of_strongest": 2, "kinetic_energy_and_motion": "O 73%, Be 16%"}, {"frequency_cm-1": 387, "symmetry": "B1", "area_percent_of_strongest": "<1", "kinetic_energy_and_motion": "O 54%, Si 28%, Be 17%"}, {"frequency_cm-1": 394, "symmetry": "A1", "area_percent_of_strongest": 1, "kinetic_energy_and_motion": "O 79%"}, {"frequency_cm-1": 398, "symmetry": "A2", "area_percent_of_strongest": "<1", "kinetic_energy_and_motion": "O 59%, Si 28%"}, {"frequency_cm-1": 419, "symmetry": "B2", "area_percent_of_strongest": "<1", "kinetic_energy_and_motion": "O 67%"}, {"frequency_cm-1": 419, "symmetry": "A2", "area_percent_of_strongest": "<1", "kinetic_energy_and_motion": "O 68%, Be 26%"}, {"frequency_cm-1": 429, "symmetry": "B1", "area_percent_of_strongest": "<1", "kinetic_energy_and_motion": "O 73%"}, {"frequency_cm-1": 443, "symmetry": "A1", "area_percent_of_strongest": "<1", "kinetic_energy_and_motion": "O 63%, Si 17%, H 15%"}, {"frequency_cm-1": 447, "symmetry": "B2", "area_percent_of_strongest": 1, "kinetic_energy_and_motion": "H 68%, O 22%; turns OH groups"}, {"frequency_cm-1": 451, "symmetry": "A1", "area_percent_of_strongest": 1, "kinetic_energy_and_motion": "H 65%, O 23%; turns OH groups"}, {"frequency_cm-1": 453, "symmetry": "A2", "area_percent_of_strongest": "<1", "kinetic_energy_and_motion": "O 55%, Be 21%, Si 21%"}, {"frequency_cm-1": 463, "symmetry": "B2", "area_percent_of_strongest": "<1", "kinetic_energy_and_motion": "O 72%"}, {"frequency_cm-1": 491, "symmetry": "A2", "area_percent_of_strongest": "<1", "kinetic_energy_and_motion": "O 48%, Be 36%"}, {"frequency_cm-1": 493, "symmetry": "B1", "area_percent_of_strongest": "<1", "kinetic_energy_and_motion": "O 64%, Be 25%"}, {"frequency_cm-1": 505, "symmetry": "A1", "area_percent_of_strongest": 2, "kinetic_energy_and_motion": "O 69%, Be 24%"}, {"frequency_cm-1": 524, "symmetry": "B1", "area_percent_of_strongest": "<1", "kinetic_energy_and_motion": "O 54%, Be 28%, Si 16%"}, {"frequency_cm-1": 539, "symmetry": "A2", "area_percent_of_strongest": "<1", "kinetic_energy_and_motion": "O 51%, Be 29%, Si 16%"}, {"frequency_cm-1": 540, "symmetry": "B2", "area_percent_of_strongest": "<1", "kinetic_energy_and_motion": "O 67%, Be 25%"}, {"frequency_cm-1": 540, "symmetry": "A1", "area_percent_of_strongest": 2, "kinetic_energy_and_motion": "O 60%, Be 21%, Si 17%"}, {"frequency_cm-1": 542, "symmetry": "B1", "area_percent_of_strongest": "<1", "kinetic_energy_and_motion": "O 56%, Be 28%, Si 16%"}, {"frequency_cm-1": 579, "symmetry": "B2", "area_percent_of_strongest": "<1", "kinetic_energy_and_motion": "O 49%, Be 28%, Si 16%"}, {"frequency_cm-1": 583, "symmetry": "A1", "area_percent_of_strongest": 5, "kinetic_energy_and_motion": "O 54%, Be 28%"}, {"frequency_cm-1": 614, "symmetry": "B2", "area_percent_of_strongest": "<1", "kinetic_energy_and_motion": "O 81%"}, {"frequency_cm-1": 631, "symmetry": "A2", "area_percent_of_strongest": "<1", "kinetic_energy_and_motion": "O 64%, Be 28%"}, {"frequency_cm-1": 643, "symmetry": "B1", "area_percent_of_strongest": "<1", "kinetic_energy_and_motion": "O 65%, Be 19%"}, {"frequency_cm-1": 651, "symmetry": "A1", "area_percent_of_strongest": 3, "kinetic_energy_and_motion": "H 63%, Be 18%, O 15%; turns OH groups"}, {"frequency_cm-1": 661, "symmetry": "B2", "area_percent_of_strongest": "<1", "kinetic_energy_and_motion": "H 65%, O 16%; turns OH groups"}, {"frequency_cm-1": 695, "symmetry": "B2", "area_percent_of_strongest": 3, "kinetic_energy_and_motion": "O 44%, Be 37%; stretches Be–O"}, {"frequency_cm-1": 698, "symmetry": "A2", "area_percent_of_strongest": 1, "kinetic_energy_and_motion": "Be 58%, O 37%; stretches Be–O"}, {"frequency_cm-1": 699, "symmetry": "A1", "area_percent_of_strongest": 17, "kinetic_energy_and_motion": "O 47%, Be 35%, Si 17%; stretches Be–O"}, {"frequency_cm-1": 700, "symmetry": "B1", "area_percent_of_strongest": 6, "kinetic_energy_and_motion": "Be 61%, O 38%; stretches Be–O"}, {"frequency_cm-1": 709, "symmetry": "A2", "area_percent_of_strongest": "<1", "kinetic_energy_and_motion": "O 50%, Be 46%; stretches Be–O"}, {"frequency_cm-1": 712, "symmetry": "B2", "area_percent_of_strongest": 2, "kinetic_energy_and_motion": "O 47%, Be 39%; stretches Be–O"}, {"frequency_cm-1": 713, "symmetry": "B1", "area_percent_of_strongest": "<1", "kinetic_energy_and_motion": "Be 54%, O 41%; stretches Be–O"}, {"frequency_cm-1": 722, "symmetry": "A1", "area_percent_of_strongest": 6, "kinetic_energy_and_motion": "Be 58%, O 34%; stretches Be–O"}, {"frequency_cm-1": 726, "symmetry": "A1", "area_percent_of_strongest": 5, "kinetic_energy_and_motion": "Be 42%, O 26%, H 22%; stretches Be–O"}, {"frequency_cm-1": 730, "symmetry": "B1", "area_percent_of_strongest": 2, "kinetic_energy_and_motion": "Be 62%, O 34%; stretches Be–O"}, {"frequency_cm-1": 736, "symmetry": "A2", "area_percent_of_strongest": "<1", "kinetic_energy_and_motion": "Be 64%, O 33%; stretches Be–O"}, {"frequency_cm-1": 747, "symmetry": "B1", "area_percent_of_strongest": 1, "kinetic_energy_and_motion": "Be 71%, O 21%; stretches Be–O"}, {"frequency_cm-1": 750, "symmetry": "A1", "area_percent_of_strongest": 2, "kinetic_energy_and_motion": "Be 72%, O 21%; stretches Be–O"}, {"frequency_cm-1": 759, "symmetry": "B1", "area_percent_of_strongest": "<1", "kinetic_energy_and_motion": "Be 62%, O 32%; stretches Be–O"}, {"frequency_cm-1": 760, "symmetry": "A2", "area_percent_of_strongest": "<1", "kinetic_energy_and_motion": "Be 71%, O 22%; stretches Be–O"}, {"frequency_cm-1": 765, "symmetry": "B2", "area_percent_of_strongest": "<1", "kinetic_energy_and_motion": "Be 75%; stretches Be–O"}, {"frequency_cm-1": 769, "symmetry": "A1", "area_percent_of_strongest": 4, "kinetic_energy_and_motion": "Be 48%, O 47%; stretches Be–O"}, {"frequency_cm-1": 778, "symmetry": "B2", "area_percent_of_strongest": "<1", "kinetic_energy_and_motion": "Be 77%; stretches Be–O"}, {"frequency_cm-1": 784, "symmetry": "A1", "area_percent_of_strongest": 3, "kinetic_energy_and_motion": "Be 77%, O 17%; stretches Be–O"}, {"frequency_cm-1": 786, "symmetry": "A2", "area_percent_of_strongest": "<1", "kinetic_energy_and_motion": "Be 58%, O 40%; stretches Be–O"}, {"frequency_cm-1": 808, "symmetry": "A2", "area_percent_of_strongest": "<1", "kinetic_energy_and_motion": "Be 62%, O 30%; stretches Be–O"}, {"frequency_cm-1": 814, "symmetry": "B2", "area_percent_of_strongest": 2, "kinetic_energy_and_motion": "Be 73%, O 20%; stretches Be–O"}, {"frequency_cm-1": 833, "symmetry": "A1", "area_percent_of_strongest": 4, "kinetic_energy_and_motion": "Be 74%, O 18%; stretches Be–O"}, {"frequency_cm-1": 836, "symmetry": "B1", "area_percent_of_strongest": "<1", "kinetic_energy_and_motion": "Be 51%, O 47%; stretches Be–O"}, {"frequency_cm-1": 840, "symmetry": "B2", "area_percent_of_strongest": "<1", "kinetic_energy_and_motion": "Be 56%, O 30%; stretches Be–O"}, {"frequency_cm-1": 893, "symmetry": "B1", "area_percent_of_strongest": "<1", "kinetic_energy_and_motion": "O 84%; stretches Si–O"}, {"frequency_cm-1": 893, "symmetry": "A2", "area_percent_of_strongest": "<1", "kinetic_energy_and_motion": "O 88%; stretches Si–O"}, {"frequency_cm-1": 895, "symmetry": "B2", "area_percent_of_strongest": 1, "kinetic_energy_and_motion": "Be 56%, O 26%, Si 17%; stretches Be–O"}, {"frequency_cm-1": 931, "symmetry": "A2", "area_percent_of_strongest": "<1", "kinetic_energy_and_motion": "O 64%, Si 33%; stretches Si–O"}, {"frequency_cm-1": 931, "symmetry": "A1", "area_percent_of_strongest": 8, "kinetic_energy_and_motion": "O 64%, Si 35%; stretches Si–O"}, {"frequency_cm-1": 933, "symmetry": "B2", "area_percent_of_strongest": 3, "kinetic_energy_and_motion": "O 62%, Si 33%; stretches Si–O"}, {"frequency_cm-1": 943, "symmetry": "B1", "area_percent_of_strongest": 2, "kinetic_energy_and_motion": "O 64%, Si 29%; stretches Si–O"}, {"frequency_cm-1": 951, "symmetry": "B2", "area_percent_of_strongest": "<1", "kinetic_energy_and_motion": "O 57%, Si 34%; stretches Si–O"}, {"frequency_cm-1": 954, "symmetry": "A2", "area_percent_of_strongest": 2, "kinetic_energy_and_motion": "O 59%, Si 33%; stretches Si–O"}, {"frequency_cm-1": 971, "symmetry": "B1", "area_percent_of_strongest": "<1", "kinetic_energy_and_motion": "O 58%, Si 36%; stretches Si–O"}, {"frequency_cm-1": 993, "symmetry": "A1", "area_percent_of_strongest": 31, "kinetic_energy_and_motion": "O 58%, Si 30%; stretches Si–O"}, {"frequency_cm-1": 1015, "symmetry": "B2", "area_percent_of_strongest": "<1", "kinetic_energy_and_motion": "O 60%, Be 26%; stretches Si–O and Be–O"}, {"frequency_cm-1": 1031, "symmetry": "A1", "area_percent_of_strongest": "<1", "kinetic_energy_and_motion": "O 53%, Si 38%; stretches Si–O"}, {"frequency_cm-1": 1092, "symmetry": "A2", "area_percent_of_strongest": 2, "kinetic_energy_and_motion": "H 63%, O 27%; turns OH groups"}, {"frequency_cm-1": 1096, "symmetry": "A2", "area_percent_of_strongest": "<1", "kinetic_energy_and_motion": "H 50%, O 39%; stretches Si–O"}, {"frequency_cm-1": 1100, "symmetry": "B1", "area_percent_of_strongest": "<1", "kinetic_energy_and_motion": "H 78%; turns OH groups"}, {"frequency_cm-1": 1104, "symmetry": "B1", "area_percent_of_strongest": "<1", "kinetic_energy_and_motion": "H 48%, O 39%; stretches Si–O"}, {"frequency_cm-1": 1180, "symmetry": "B1", "area_percent_of_strongest": "<1", "kinetic_energy_and_motion": "O 41%, H 38%; stretches Si–O"}, {"frequency_cm-1": 1196, "symmetry": "A2", "area_percent_of_strongest": "<1", "kinetic_energy_and_motion": "H 48%, O 34%; stretches Si–O"}, {"frequency_cm-1": 3686, "symmetry": "B2", "area_percent_of_strongest": 33, "kinetic_energy_and_motion": "H 94%; stretches O–H"}, {"frequency_cm-1": 3686, "symmetry": "A1", "area_percent_of_strongest": 100, "kinetic_energy_and_motion": "H 94%; stretches O–H"}, {"frequency_cm-1": 3729, "symmetry": "B2", "area_percent_of_strongest": 33, "kinetic_energy_and_motion": "H 94%; stretches O–H"}, {"frequency_cm-1": 3730, "symmetry": "A1", "area_percent_of_strongest": 20, "kinetic_energy_and_motion": "H 94%; stretches O–H"}], "optical_modes_by_where_symmetry_allows_them": {"Raman": "23A2", "Raman and infrared": "27A1 + 22B1 + 27B2"}, "mean_electronic_permittivity": 2.57}, "ground_state": {"method": "r²SCAN", "program": "dft", "energy_above_hull_meV_per_atom": 0, "magnetic_order": "none"}, "notes_on_the_results": {"notes": ["The line at 208 cm⁻¹ is 72% as strong as the strongest, so the calculation's error could make them change places.", "A spectrum might not resolve the strongest and the line at 3685.9 cm⁻¹. As one line, they would have an efficiency of 24.3 × 10⁻⁹ per cm and steradian, but only vibrations that symmetry makes equal count as one line here.", "In the vibration at 3686 cm⁻¹, with the largest move of an atom taken as 0.1 Å, the first-order changes of length include +0.05 to +0.11 Å for O–H (0.97 Å long).", "For the three strongest lines, the sites with at least 15% of the kinetic energy are: H2 (76%) and H1 (18%) in the A1 line at 3686 cm⁻¹; O3 (35%), O4 (27%) and O2 (21%) in the A1 line at 208 cm⁻¹; O3 (27%), O6 (25%) and O5 (17%) in the A1 line at 233 cm⁻¹. An element's sites are numbered in the structure's order."]}, "run_times": {"this_property": ["r²SCAN DFPT Γ-point phonons, permittivity and Born charges with their ground state (34 atoms, 32 k-points, further k-points of its own for the field's response): 64 s on 16 vCPUs (AMD EPYC).", "r²SCAN DFPT Raman tensors and χ⁽²⁾ with their ground state (34 atoms, 16 k-points, 45-point k-mesh for the density and further k-points of its own for the field's response): 49 s on 16 vCPUs (AMD EPYC).", "Together these used 30 vCPU-minutes."]}}